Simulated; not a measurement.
{"formula": "Zn4O(AsO4)2", "space_group": "P2_1/c", "property": "point defect", "of": {"defect": "interstitial Zn"}, "method": {"name": "r²SCAN supercell at one k-point, searched from several starting structures in PBEsol, corrected for its size, and set against HSE06's band edges", "program": "VASP 6.6.1, with our DFT code for the band edges and the permittivity, and pydefect 0.10.1 for the correction"}, "notes": ["Charges from +2 to 0 were calculated, in a supercell of 120 atoms whose images lie 10.4 Å apart. There, at one mean-value k-point, away from Γ, VASP relaxed six defect structures with PBEsol, and then, with r²SCAN, the best at each charge that the defect held. A relaxation stops, often at its first step in the second functional, once it is predicted to gain under 4 meV more in the first or 8 meV in the second, and that gain is counted. One that runs out of steps may have up to 50 meV left. The size correction (after Kumagai and Oba) uses a static permittivity of 8.8 to 14.5 by axis.", "Only its likeliest places were calculated, so a lower one may have been missed. Only the nearest neighbours are listed, so longer bonds may be left out. HSE06 often makes so wide a gap too narrow, by a few tenths of an eV or, in the widest, by over 2 eV, so levels may lie further from one edge or both than is given, and one just inside the true gap may be missed. The edges' error also passes into the formation energies of charged states, and of those with a shallow or localised carrier.", "The remaining notes are on the crystal's structure and ground state.", "The gap of an oxide of Zn, Cd, In or tetravalent Sn in r²SCAN is often half the real one."], "caution": "Some of these results are doubtful; see the notes after them.", "values": {"host_band_gap_eV": 3.8, "stable_charges": [2, 1], "further_charges_may_be_stable": true, "transition_levels": [{"charges": "+2/+1", "above_valence_band_eV": null, "below_conduction_band_eV": null}], "formation_energy_with_fermi_level_at_valence_band_top_eV": {"+2": -3.69, "+1": null}, "formation_energy_with_fermi_level_in_mid_gap_eV": 0.11, "growth_for_these_energies": {"favours_the_defect": "most", "chemical_potentials_from_elements_at_0_K_eV": {"Zn": -1.67}, "in_equilibrium_with": ["solid Zn₇O₂(AsO₆)(AsO₄) (structure by analogy)", "solid Zn₃(AsO₄)₂ from the Materials Project", "solid Zn₃As₂O₆ from the Materials Project"]}, "opposite_growth": {"chemical_potentials_from_elements_at_0_K_eV": {"Zn": -2.18}, "in_equilibrium_with": ["O₂ gas at 1000 K and 1 bar", "solid Zn₇O₂(AsO₆)(AsO₄) (structure by analogy)", "solid Zn₃(AsO₄)₂ from the Materials Project"], "adds_to_formation_energy_eV": 0.5}, "unpaired_electrons": {"+2": 0, "+1": 1}}, "structure": {"cell": {"a": 9.798, "b": 8.184, "c": 10.41, "beta": 120.9}, "sites": [["Zn", "4e", 0.0162, 0.1927, 0.0059], ["Zn", "4e", 0.295, 0.7428, 0.9578], ["Zn", "4e", 0.3457, 0.1816, 0.5226], ["Zn", "4e", 0.3986, 0.0207, 0.8453], ["As", "4e", 0.0013, 0.5166, 0.2146], ["As", "4e", 0.3431, 0.5048, 0.7348], ["O", "4e", 0.022, 0.0001, 0.1363], ["O", "4e", 0.055, 0.6572, 0.8867], ["O", "4e", 0.1053, 0.1709, 0.4043], ["O", "4e", 0.1931, 0.5725, 0.2838], ["O", "4e", 0.2604, 0.6631, 0.6154], ["O", "4e", 0.278, 0.1799, 0.1547], ["O", "4e", 0.3246, 0.5244, 0.8869], ["O", "4e", 0.4545, 0.0147, 0.6927], ["O", "4e", 0.4947, 0.1742, 0.0087]], "relaxed_in": "r²SCAN", "starting_structure": "a measured one from the Crystallography Open Database"}, "ground_state": {"method": "r²SCAN", "program": "our DFT code", "energy_above_hull_meV_per_atom": 0, "magnetic_order": "none"}, "notes_on_the_results": {"notes": ["Aligned by the mean electrostatic potential, HSE06's valence-band top lies 0.90 eV below r²SCAN's, and its conduction-band bottom 0.44 eV above r²SCAN's, whose gap is 2.46 eV with the supercell's settings. Unless it is said below, a deep level stays put while those edges move, so its depth changes by that edge's shift.", "It isn't known whether the defect can turn negative.", "At a charge of +2, it has 4 O at 1.94 to 2.03 Å, and one Zn atom has moved 1.2 Å away from it. At a charge of +1 the defect has the localised electron. 26% of its orbital is on one As, with 50% in all on three O nearby. The As's 4 bonds to O, of 1.67 to 1.74 Å, lengthen by between 0.04 and 0.26 Å.", "From its element at 0 K, whatever else that would form, it costs 1.67 eV less.", "The following capture's numbers are only for information, and aren't settled, since the energy of one of its two charges isn't. At a charge of +1 the defect can capture a hole from the valence-band top, which frees 3.21 eV. The atoms then move, by 4.5 amu^½ Å in mass-weighted distance, and give 1.89 eV to phonons, so the emission peaks at 1.33 eV. Of that relaxation, 0.30 eV is the correction for the cell's size, mostly for the ions' polarisation beyond it. The motion and its forces are only those within the cell. By the forces that set off that motion, the phonons' mean energy is 50 meV, and so the Huang–Rhys factor is 38. That makes the band 0.72 eV wide at half its height in the cold, and 0.84 eV at 300 K. The two states' parabolas cross 0.23 eV up, which is the classical barrier to capture without light. Any error in HSE06's gap passes into these energies.", "At a charge of +1 the electron is loosely trapped. In our tests such ones came out up to 1.1 eV deeper than in HSE06, so that charge's energy and levels aren't settled. Whether a charge more negative than +1 is stable isn't known, since that turns on an energy that this method can't give.", "These numbers aren't settled, and are only for information. With the Fermi level at the valence-band top, the formation energy came out at −0.48 eV at a charge of +1 and 3.29 eV or less at 0. A bound isn't a run's energy, but that of the next charge with a weakly bound carrier added. A localised carrier's energy is from an orbital of the distorted cell without it, and moves with its band edge from r²SCAN to HSE06. Counted from the valence-band top, the runs put the level (+2/+1) at 3.21 eV.", "O₂ is taken as no richer than at 1000 K and 1 bar, and all else is at 0 K. With the Fermi level less than 1.85 eV above the valence-band top its energy is below zero, so it would form until it had pushed the Fermi level back.", "Another form of this crystal is 1 meV per atom lower, so this one may be unstable to a distortion that this supercell can't hold."], "on_the_method": {"known_error": "This sort of defect wasn't checked systematically, but donors' levels deeper than 0.1 eV were 0.4 eV from measured ones on average, and anion vacancies' 0.6 eV; formation energies were 0.5 eV off for Schottky and Frenkel pairs, nearly all in halides, and a like calculation of neutral oxygen vacancies was 0.8 eV off."}}, "run_times": {"this_property": ["Our DFT code, r²SCAN single point (60 atoms, 16 k-points): 12 s on 16 vCPUs (AMD EPYC).", "Our DFT code, HSE06 single point with band energies (60 atoms, 20 k-points, bands at 1 k-point): 49 min on 32 vCPUs (AMD EPYC).", "Our DFT code, r²SCAN single point with band energies (60 atoms, 36 k-points, bands at 4 k-points): 19 s on 16 vCPUs (AMD EPYC).", "Our DFT code, r²SCAN DFPT Γ-point phonons, permittivity and Born charges with their ground state (60 atoms, 24 k-points, further k-points of its own for the field's response): 12 min on 16 vCPUs (AMD EPYC).", "pydefect, finite-size charge corrections, 8 runs: 2 to 6 s each on 4 vCPUs, summing to 26 s.", "Its runs, timed or not, include those on the perfect crystal, and any on an element, but not those behind its hull of competing phases."]}}